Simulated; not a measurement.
{"formula": "Cs3RbCo2Cl8", "space_group": "P-3m1", "property": "Bader charges", "method": {"name": "r²SCAN+U+rVV10 (U = 2.3 eV on Co), with Bader's analysis of the density", "program": "our DFT code", "known_error": "In our tests on over 100 crystals, our DFT code's and VASP's mean charges of an element differed by 0.01 e in the median, and by about 0.3 e at most, in perchlorates, where our DFT code's match a calculation with all the electrons."}, "notes": ["A Bader charge is not an oxidation state: in a salt it's usually smaller, and in an alloy it also counts how the atoms share the space.", "Our own script averages the atoms' charges, and gives any maximum of the density on a bond between two like atoms of a non-metal or metalloid to those atoms.", "The remaining notes are on the crystal's structure and ground state.", "In our tests on five chlorides and bromides, the gap in r²SCAN with a U was up to 1.5 eV too narrow.", "r²SCAN+U+rVV10 can choose the wrong magnetic order, or give one to a crystal that really has none."], "caution": "The crystal's structure or ground state is in some doubt; see the notes after the results.", "values": {"mean_charges_e": {"Cs": 0.89, "Rb": 0.84, "Co": 1.22, "Cl": -0.74}, "mean_basin_volumes_Å3": {"Cs": 41.7, "Rb": 25.0, "Co": 12.9, "Cl": 37.1}}, "structure": {"cell": {"a": 7.493, "c": 9.747}, "sites": [["Cs", "1a", 0, 0, 0], ["Cs", "2d", "1/3", "2/3", 0.3711], ["Rb", "1b", 0, 0, 0.5], ["Co", "2d", "1/3", "2/3", 0.8071], ["Cl", "2d", "1/3", "2/3", 0.0355], ["Cl", "6i", 0.1742, 0.8258, 0.709]], "relaxed_in": "r²SCAN+U+rVV10 (U = 2.3 eV on Co)", "starting_structure": "a calculated one from the Alexandria database"}, "ground_state": {"method": "r²SCAN+U+rVV10", "program": "our DFT code", "energy_above_hull_meV_per_atom": 59, "magnetic_order": "antiferromagnetic", "kind_of_order_is_decided_in_this_method": false}, "notes_on_the_results": {"notes": ["The remaining notes are on the crystal's structure and ground state.", "The magnetic order is undecided, since the lowest states are too close to rank with confidence.", "The gap depends on the order: in r²SCAN+U+rVV10 and on the same k-points, another state, with a net moment of 6.0 μB per formula unit, has a gap that is 0.09 eV narrower."]}, "run_times": {"this_property": ["Our DFT code, r²SCAN+U+rVV10 single point with Bader charges (14 atoms, 100 k-points, spin-polarised): 66 s on 16 vCPUs (Intel Xeon)."]}}